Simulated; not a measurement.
{"formula": "C19H15NO3S", "space_group": "P-1", "property": "Bader charges", "method": {"name": "r²SCAN+rVV10, with Bader's analysis of the density", "program": "our DFT code", "known_error": "In our tests on over 100 crystals, our DFT code's and VASP's mean charges of an element differed by 0.01 e in the median, and by about 0.3 e at most, in perchlorates, where our DFT code's match a calculation with all the electrons."}, "notes": ["Sites are numbered by element in the order of the structure's list, and are given only where an element's atoms differ by 0.05 e or more.", "A Bader charge is not an oxidation state: in a salt it's usually smaller, and in an alloy it also counts how the atoms share the space.", "Our own script averages the atoms' charges, and gives any maximum of the density on a bond between two like atoms of a non-metal or metalloid to those atoms."], "caution": "The crystal's structure or ground state is in some doubt; see the notes after the results.", "structure": {"cell": {"a": 7.465, "b": 7.887, "c": 12.569, "alpha": 86.8, "beta": 84.09, "gamma": 83.73}, "sites": [["C", "2i", 0.0805, 0.1999, 0.1027], ["C", "2i", 0.1148, 0.3425, 0.1562], ["C", "2i", 0.126, 0.1893, 0.9946], ["C", "2i", 0.1945, 0.4771, 0.1019], ["C", "2i", 0.1899, 0.9117, 0.6265], ["C", "2i", 0.2073, 0.3232, 0.9357], ["C", "2i", 0.2098, 0.6813, 0.2597], ["C", "2i", 0.2346, 0.6271, 0.1527], ["C", "2i", 0.2323, 0.0162, 0.5248], ["C", "2i", 0.2429, 0.4687, 0.9892], ["C", "2i", 0.2521, 0.3158, 0.8242], ["C", "2i", 0.2834, 0.8392, 0.2577], ["C", "2i", 0.2947, 0.4932, 0.4428], ["C", "2i", 0.2976, 0.9599, 0.3402], ["C", "2i", 0.32, 0.7548, 0.0913], ["C", "2i", 0.3257, 0.6008, 0.9275], ["C", "2i", 0.3315, 0.4458, 0.7662], ["C", "2i", 0.3649, 0.7553, 0.977], ["C", "2i", 0.3704, 0.5874, 0.8183], ["H", "2i", 0.0176, 0.0978, 0.1484], ["H", "2i", 0.0785, 0.3482, 0.2414], ["H", "2i", 0.0609, 0.8585, 0.6265], ["H", "2i", 0.1028, 0.0787, 0.9527], ["H", "2i", 0.1284, 0.1225, 0.5128], ["H", "2i", 0.183, 0.9908, 0.6955], ["H", "2i", 0.2233, 0.2039, 0.7851], ["H", "2i", 0.2374, 0.4308, 0.5161], ["H", "2i", 0.2959, 0.8071, 0.6359], ["H", "2i", 0.3628, 0.0677, 0.5224], ["H", "2i", 0.3678, 0.5974, 0.4629], ["H", "2i", 0.3659, 0.4375, 0.6807], ["H", "2i", 0.3815, 0.3991, 0.3956], ["H", "2i", 0.416, 0.9834, 0.1307], ["H", "2i", 0.4375, 0.6899, 0.7755], ["O", "2i", 0.2384, 0.9014, 0.4382], ["O", "2i", 0.356, 0.0977, 0.3216], ["O", "2i", 0.4262, 0.8772, 0.9246], ["N", "2i", 0.3486, 0.8792, 0.1556], ["S", "2i", 0.103, 0.5763, 0.3714]], "relaxed_in": "r²SCAN+rVV10", "starting_structure": "a measured one from the Crystallography Open Database"}, "values": {"mean_charges_e": {"C": 0.19, "H": 0.08, "O": -1.19, "N": -1.35, "S": 0.1}, "charges_of_unlike_sites_e": {"C1": -0.02, "C2": -0.02, "C3": -0.02, "C4": 0.02, "C5": 0.0, "C6": 0.01, "C7": -0.14, "C8": 0.0, "C9": 0.44, "C10": -0.01, "C11": -0.03, "C12": 0.46, "C13": -0.13, "C14": 1.65, "C15": 0.43, "C16": -0.03, "C17": -0.02, "C18": 1.01, "C19": -0.03, "H1": 0.04, "H2": 0.09, "H3": 0.02, "H4": 0.05, "H5": 0.06, "H6": 0.02, "H7": 0.04, "H8": 0.06, "H9": 0.03, "H10": 0.04, "H11": 0.05, "H12": 0.04, "H13": 0.06, "H14": 0.56, "H15": 0.11, "O1": -1.15, "O2": -1.22, "O3": -1.21}, "mean_basin_volumes_Å3": {"C": 9.4, "H": 6.4, "O": 16.4, "N": 12.6, "S": 25.8}}, "ground_state": {"method": "r²SCAN+rVV10", "program": "our DFT code", "energy_above_hull_meV_per_atom": 182, "magnetic_order": "none"}, "notes_on_the_results": {"notes": ["The remaining notes are on the crystal's structure and ground state.", "In our tests on crystals of molecules, so narrow a gap in r²SCAN+rVV10 was typically 25 to 40% narrower than HSE06's, which may itself be too narrow."]}, "run_times": {"this_property": ["Our DFT code, r²SCAN+rVV10 single point with Bader charges (78 atoms, 60 k-points): 34 s on 16 vCPUs (AMD EPYC)."]}}